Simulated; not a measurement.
{"formula": "SrCu2O2", "space_group": "I4_1/amd", "property": "barrier to an ion's migration", "of": {"ion": "Cu", "charge": 1, "mechanism": "vacancy", "path": "the easiest"}, "method": {"name": "HSE06 in a supercell, on paths from nudged elastic bands in the learned potential PET-MAD", "program": "The DFT code, with UPET 0.3.1 and ASE 3.30 for the paths", "known_error": "In our tests on 21 barriers of charged defects in insulators, nearly all of them vacancies, HSE06 missed the measured one by 0.16 eV on average and was too low in 17, where r²SCAN missed by 0.13 eV."}, "notes": ["The barrier is the least energy, above the lowest form of one isolated vacancy, at which the hops that were found join into an endless path. The energy to make the vacancy, its binding to other defects, and zero-point motion are left out.", "The supercell has 80 atoms and repeats every 10.9 Å, with the crystal's lattice held. The vacancy is made by removing Cu⁺, against a uniform background charge, so no polaron goes with it. The lattice is r²SCAN's, and HSE06's own could give another barrier. The potential has no notion of charge, so its own energies may be those of another charge.", "The potential's own figures and the size corrections come from structures that the learned potential PET-MAD relaxed and DFT didn't. The potential was trained on r²SCAN, and has no notion of charge.", "Each energy has its own size correction, for the strain between the defect and its periodic copies, which the potential finds in a cell of 320 atoms.", "HSE06 samples the supercell's whole zone with one special k-point.", "The search follows a limited number of forms and hops, and can miss a lower path.", "Fixed settings of the search for hops, unless a run says otherwise: BFGS relaxes the defect's forms to 0.015 eV/Å or for 150 steps, whichever comes first. Each hop is first relaxed halfway along, in up to 5 of the roomiest ways past the atoms in between. Only hops that may bear on a barrier, and a few more, get a band, by one of those ways. Another way gets one only if its middle lies below that band's top, so a lower way can be missed. A band starts with 5 to 9 images between its ends, and has springs of 1 eV/Å² and the improved tangent. FIRE moves it to 0.3 eV/Å or for 25 steps, and then, with its top image climbing and looser limits for the others, to 0.04 eV/Å or for 80 steps. A band that passes a resting place is split there. A top image that hasn't settled is then moved on its own, by BFGS. A hop is given up if its ends relax to other places, if over 0.12 eV/Å is left on its top image, or if an atom jumps over 2.2 Å between images. In a larger cell BFGS relaxes each form and saddle to 0.01 eV/Å or for 110 steps, with a saddle kept from moving along its band. Any band still running 120 minutes into the search is stopped, and so is any relaxation at 180 minutes.", "Fixed settings of DFT's correction of a hop: it takes up to 10 quasi-Newton steps, which start from the potential's force constants and move no atom over 0.2 Å. They end once the next is predicted to change the energy by under 0.02 eV, or 0.06 after the last that is allowed, and that change is added. A saddle whose first forces reach 0.15 eV/Å (rms) is also tested by a step off it, if any step is left. HSE06 takes its own such steps after the semilocal functional's, from that one's geometry and force constants wherever it has settled the cell.", "The remaining notes are on the crystal's structure and ground state.", "r²SCAN binds monovalent Cu in oxides too weakly against divalent Cu and the metal, by about 0.1 eV for each Cu atom in our test against measurement. So it makes Cu₂O unstable against CuO and Cu, though the real one is stable.", "r²SCAN puts Cu's and Ag's filled d levels too high, so such a compound's gap is typically 0.8 to 1.5 eV too narrow, and can close."], "structure": {"origin_choice": 2, "cell": {"a": 5.459, "c": 9.795}, "sites": [["Sr", "4a", 0, 0.75, 0.125], ["Cu", "8d", 0, 0, 0.5], ["O", "8e", 0, 0.25, 0.1251]], "relaxed_in": "r²SCAN", "starting_structure": "a calculated one from the Materials Project"}, "values": {"barrier_eV": 0.67, "path_crosses_the_crystal": "in all three directions", "hops_calculated_in_DFT": [{"between": "two Cu sites", "length_Å": 3.12, "direction": "along ⟨111⟩", "saddle_above_the_lowest_form_eV": 0.67}], "neighbours_of_the_moving_ion": {"at_the_limiting_saddle": "2 O at 1.99 Å, 2 more O at 2.72 to 2.87 Å and 3 Sr at 2.91 to 3.21 Å", "nearest_other_atom_there": "Cu at 2.57 Å", "nearest_O_there_had_they_not_moved": "2.12 to 2.17 Å", "nearest_O_when_it_is_on_its_lattice_site": "2 at 1.83 Å"}, "size_correction_in_the_barrier_eV": 0.0, "by_the_learned_potential_alone": {"barrier_eV": 0.67, "energies_along_the_limiting_hop_without_size_correction_eV": [0.0, 0.23, 0.64, 0.67, 0.6, 0.21, 0.0], "limiting_hop_bows_by_Å": 0.2}}, "ground_state": {"method": "r²SCAN", "program": "dft", "energy_above_hull_meV_per_atom": 29, "magnetic_order": "none"}, "notes_on_the_results": {"notes": ["For comparison, r²SCAN by the DFT code puts the limiting saddle 0.64 eV above the same form of the vacancy, with the same correction for the cell's size, where HSE06 has 0.67. r²SCAN's forces were already small for the vacancy and the saddle, which it left as the potential had relaxed them.", "On the vacancy as the potential had relaxed it, HSE06 found forces of 0.15 eV/Å (rms), and took 1 step, which moved atoms by up to 0.09 Å. On the saddle as the potential had relaxed it, HSE06 found forces of 0.13 eV/Å (rms), and took 1 step, which moved atoms by up to 0.07 Å.", "Of 2 candidate hops, the potential has a finished band for each. With no correction for the cell's size, it has the limiting hop's top at 0.67 eV. The lowest hop that this calculation left to the potential is one of 2.73 Å along a, with its top at 0.97 eV.", "In the supercell the potential has 0.67 eV for the saddle that limits its own easiest path, and on the same structures, with no atom moved, a second potential, PET-OMat, has 0.58 eV."]}, "run_times": {"this_property": ["HSE06 single point, 5 runs: from 9 s (10 atoms, 32 k-points) to 91 s (79 atoms, 1 k-point, charged cell) on 16 vCPUs (AMD EPYC), summing to 5.8 min.", "r²SCAN single point, 3 runs: from 5 s (10 atoms, 32 k-points) to 35 s (79 atoms, 1 k-point, charged cell) on 4 vCPUs (AMD EPYC), summing to 74 s.", "The learned potential PET-MAD, relaxations and nudged elastic bands for a vacancy's hops, then single points of the smaller cell in PET-OMat (79 atoms, at least 2 paths, minima and saddles relaxed again with 319 atoms): 1.8 min on 16 vCPUs (AMD EPYC).", "The learned potential PET-MAD, finite-difference Hessian to precondition DFT's steps, 2 runs (79 atoms): 74 to 76 s each on 4 vCPUs (AMD EPYC).", "Together these used 2.3 vCPU-hours."]}}